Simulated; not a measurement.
{"formula": "SiP2O7", "space_group": "P2_1/c", "property": "orbital make-up of the electronic states", "method": {"name": "r²SCAN, with Löwdin's projections of the states", "program": "our DFT code", "known_error": "In our tests on 61 crystals, our DFT code and VASP agreed within 0.05 eV on a centre and 1 point on a share nine times in ten, but another choice of orbitals often changes a share by 10 to 60% of itself, and typically moves a centre by 0.1 eV, or by 0.3 for an early metal's d and 0.7 for a metal's p."}, "notes": ["Our DFT code projects the states on free atoms' orbitals, made orthogonal by Löwdin's method, and our own script averages over energy, so counts and shares are approximate.", "A shell's centre is the mean energy of the middle 80% of its filled states, over all its element's atoms, and its marks are the means around their 10% and 90% points. Its count includes its share of the bonds, so a formally empty shell has one too.", "Energies are from the valence-band top, and states are counted down to −12 eV. A shell may have gaps between its marks, so its centre is a mean and needn't be a level. Weight in a distant band can pull a mark far out, and the centre too.", "The shares of the highest filled and the lowest empty state are means over any states that are degenerate with them. Those within 0.3 eV can differ, since a flatter band nearby can outweigh that state.", "The remaining notes are on the crystal's structure and ground state.", "The gap in r²SCAN is typically 20 to 30% too narrow, by our tests."], "caution": "Some of these results are doubtful; see the notes after them.", "structure": {"cell": {"a": 4.307, "b": 7.156, "c": 6.294, "beta": 103.78}, "sites": [["Si", "2a", 0, 0, 0], ["P", "4e", 0.3871, 0.1117, 0.6833], ["O", "2d", 0.5, 0, 0.5], ["O", "4e", 0.1495, 0.5107, 0.2626], ["O", "4e", 0.2359, 0.207, 0.0913], ["O", "4e", 0.3102, 0.6433, 0.639]], "relaxed_in": "r²SCAN", "starting_structure": "a calculated one from the Materials Project"}, "values": {"filled_shells": {"Si 3p": {"electrons_per_atom": 1.0, "centre_eV": -7.4, "lower_mark_eV": -9.4, "upper_mark_eV": -4.4}, "P 3p": {"electrons_per_atom": 1.1, "centre_eV": -6.47, "lower_mark_eV": -10.2, "upper_mark_eV": -2.6}, "O 2p": {"electrons_per_atom": 5.0, "centre_eV": -3.56, "lower_mark_eV": -8.4, "upper_mark_eV": -0.8}}, "shares_within_0.3_eV_of_the_valence_band_top_percent": {"O 2p": 98, "P 3p": 1, "the rest": 1}, "shares_within_0.3_eV_of_the_conduction_band_bottom_percent": {"P 3p": 7, "O 2p": 5, "Si 3p": 1, "the rest": 87}, "shares_of_the_highest_filled_state_percent": {"O 2p": 98, "P 3p": 1, "the rest": 2}, "shares_of_the_lowest_empty_state_percent": {"P 3p": 6, "O 2p": 4, "the rest": 90}}, "ground_state": {"method": "r²SCAN", "program": "our DFT code", "energy_above_hull_meV_per_atom": 63, "magnetic_order": "none"}, "notes_on_the_results": {"notes": ["What a shell has below the lowest energy that is counted, as in the 2s bands of N, O and F, is left out, so its count can be short. That limit may run through a band here, so the marks and centres of P 3p may depend on it.", "The rest of the states lies in shells that aren't named, such as most elements' outer s, or in no orbital, as between the atoms. At the conduction-band bottom it is so large that the named shells are a poor description.", "The remaining notes are on the crystal's structure and ground state.", "The crystal lies 63 meV per atom above another structure of this formula, a measured one (COD 8103663) in space group P2_1/c too but with its atoms arranged differently."]}, "run_times": {"this_property": ["Our DFT code, r²SCAN single point with density of states (20 atoms, 96 k-points, 936-point k-mesh for the density of states): 31 s on 16 vCPUs (AMD EPYC)."]}}